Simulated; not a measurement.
{"formula": "LiEuCu2F8", "space_group": "I422", "property": "effective masses", "method": {"name": "r²SCAN without spin–orbit coupling or phonons, as the bare bands' conductivity masses, averaged over each edge's carriers at 300 K", "program": "The DFT code and BoltzTraP2 26.3.1"}, "notes": ["A carrier's mass is the harmonic mean over directions.", "The distance to the next band is the least at one k-point, among the states within 0.1 eV of the edge.", "A density-of-states mass is that of one band with both spins which would hold as many carriers.", "Spin–orbit coupling on its heavy atoms can change the masses markedly.", "The moments are held in their order, which a real crystal may have lost at 300 K. Another order, even of nearly the same energy, can halve or double a heavy mass.", "Values are capped at 50 mₑ. A heavier mass is only rough, and the interpolation's noise can make it far too light.", "Coordinates of k are in the reciprocal axes of the conventional cell.", "The remaining notes are on the crystal's structure and ground state.", "r²SCAN puts Eu's filled 4f levels too high, which narrows the gap of a compound of divalent Eu or closes it, and its volume can be 5% too small. It also binds trivalent Eu too weakly, by about 0.6 eV for each Eu atom beyond its usual error, in our test against measurement.", "Beside the open 4f shell of trivalent Ce, Eu or Yb, the gap in r²SCAN usually opens at the 4f levels, and was 4 to 8 times too narrow in our tests on five oxides.", "r²SCAN can choose the wrong magnetic order, or give one to a crystal that really has none."], "caution": "Some of these results are doubtful; see the notes after them.", "structure": {"cell": {"a": 5.29, "c": 10.275}, "sites": [["Li", "2a", 0, 0, 0], ["Eu", "2b", 0, 0, 0.5], ["Cu", "4d", 0, 0.5, 0.25], ["F", "16k", 0.1806, 0.3163, 0.8778]], "relaxed_in": "r²SCAN", "starting_structure": "a calculated one, made by putting other elements into a structure from the Materials Project or the Crystallography Open Database and relaxing it with the learned potential PET-OMat"}, "values": {"electron_mass_mₑ": "over 50", "electron_masses_by_direction_mₑ": {"in the ab plane": 48, "along c": "over 50"}, "electron_density_of_states_mass_mₑ": 16, "effective_density_of_conduction_states_at_300_K_per_cm3": 1.6e+21, "conduction_bottom_at": "zone-boundary point k = (0, 0, 1)", "distance_to_the_next_conduction_band_of_its_spin_eV": 4.73, "distance_to_the_conduction_bottom_of_the_other_spin_eV": 1.47, "hole_mass_mₑ": 21, "hole_masses_by_direction_mₑ": {"in the ab plane": 16, "along c": 48}, "hole_density_of_states_mass_mₑ": 8.7, "effective_density_of_valence_states_at_300_K_per_cm3": 6.4e+20, "valence_top_at": "zone-boundary point k = (0, 0, 1)", "distance_to_the_next_valence_band_of_its_spin_eV": 0.01, "distance_to_the_valence_top_of_the_other_spin_eV": 0.17}, "ground_state": {"method": "r²SCAN", "program": "dft", "energy_above_hull_meV_per_atom": 31, "magnetic_order": "ferromagnetic"}, "notes_on_the_results": {"notes": ["Electrons, whose edge lies at the zone-boundary point k = (0, 0, 1): 47.5 mₑ in the ab plane and 240 along c, with a harmonic mean of 65. Their density-of-states mass, that of one band with both spins which would hold as many carriers as all their valleys do, is 15.8 mₑ. At the edge's own wavevector, the next band of its spin lies 6.03 eV higher. Among the states within 0.1 eV of the edge, that vertical distance falls to about 4.73 eV. The other spin's edge lies about 1.47 eV higher.", "HSE06 puts the conduction bottom near k = (0, 0, 0.8), so the electrons' masses may differ from these.", "HSE06 puts the valence top near k = (0, 0, 0.8), so the holes' masses may differ from these.", "The gap of these bands, 0.60 eV, is well under HSE06's, 4.16, but HSE06 can overstate the gaps of such compounds, so either may be the nearer.", "The real crystal may be a metal, without these band edges.", "A check of the slopes at some points suggests that the interpolation makes the holes about 8% too heavy.", "The remaining notes are on the crystal's structure and ground state.", "Its Eu has a moment of about 6 μB, which marks it as trivalent, or nearly so. The real trivalent ion has no moment in its ground state, since its orbital moment, which is left out here, cancels its spin. r²SCAN also puts its one empty majority-spin 4f level at or just above the Fermi level, which closes any real gap or makes it far too narrow."], "on_the_method": {"known_error": "We have no test on magnets or on bands as narrow as its electrons' and holes', whose masses depend strongly on the functional, and whose real carriers often hop as small polarons."}}, "run_times": {"this_property": ["r²SCAN single point with band energies, 4 runs (12 atoms, 8×8×8 k-mesh, spin-polarised): from 21 s (bands at 48 k-points) to 61 s (bands at 320 k-points) on 16 vCPUs (Intel Xeon), summing to 2.5 min.", "BoltzTraP2, band interpolation and Boltzmann transport (12 atoms, 8 bands, 60 irreducible k-points): 6 s on 4 vCPUs (Intel Xeon).", "Together these used 41 vCPU-minutes."]}}